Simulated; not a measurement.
{"series": "Na on B's site in cubic BN, at each charge, as a scatterer of heat", "what_changes": "the charge", "about": "These values are gathered from the members' own records, and the series may have further members that aren't given here. A pair of members is compared in the methods that have both. The methods disagree on it if two put it in opposite orders, each by more than any stated margin, and it's otherwise too close to tell if one is within that margin. Signs are counted likewise. A percentage is null where the mean size is within the margin. Agreement between methods doesn't show that they're right.", "quantities": [{"quantity": "the thermal resistivity that 1e20 defects per cm³ add at 300 K, in m K/kW", "methods_and_checks": ["Each value is from VASP's force constants in that method, our T-matrix for one defect, and phono3py's Boltzmann equation, with our own sum over the three lowest branches. HSE06 and PBEsol take part of their force constants from r²SCAN, so the three aren't independent. Scattering by free carriers is left out, and for dopants that give them the measured added resistivity is typically four times r²SCAN's. For other impurities r²SCAN's is typically off by a factor of 1.6, either way. Both missed our pass mark of 1.5. Defects nearly always lower the conductivity, so the tally of signs says little here."], "members": [{"member": "a charge of +1", "r²SCAN": 1.92, "HSE06": 1.81, "PBEsol": 1.94}, {"member": "a charge of −2", "r²SCAN": 1.88, "HSE06": 1.74, "PBEsol": 1.79}], "agreement": {"all methods": {"on_each_member's_sign": {"agree": 2, "disagree": 0}, "on_each_pair's_order": {"agree": 1, "disagree": 0}}, "HSE06 against r²SCAN": {"on_each_member's_sign": {"agree": 2, "disagree": 0}, "on_each_pair's_order": {"agree": 1, "disagree": 0}, "mean_difference": -0.125, "mean_absolute_difference_as_percent_of_the_mean_size": 6.6, "mean_absolute_difference_in_changes_between_members_as_percent_of_their_mean_size": 75.0}, "PBEsol against r²SCAN": {"on_each_member's_sign": {"agree": 2, "disagree": 0}, "on_each_pair's_order": {"agree": 1, "disagree": 0}, "mean_difference": -0.035, "mean_absolute_difference_as_percent_of_the_mean_size": 2.9, "mean_absolute_difference_in_changes_between_members_as_percent_of_their_mean_size": 275.0}}}, {"quantity": "the fall in the conductivity, as a mean over directions, at 300 K with 1e20 defects per cm³, in per cent", "methods_and_checks": ["Each value is from VASP's force constants in that method, our T-matrix for one defect, and phono3py's Boltzmann equation, with our own sum over the three lowest branches. HSE06 and PBEsol take part of their force constants from r²SCAN, so the three aren't independent. Scattering by free carriers is left out, and for dopants that give them the measured added resistivity is typically four times r²SCAN's. For other impurities r²SCAN's is typically off by a factor of 1.6, either way. Both missed our pass mark of 1.5. Defects nearly always lower the conductivity, so the tally of signs says little here."], "members": [{"member": "a charge of +1", "r²SCAN": 60.2, "HSE06": 61.4, "PBEsol": 62.1}, {"member": "a charge of −2", "r²SCAN": 59.7, "HSE06": 60.5, "PBEsol": 60.2}], "agreement": {"margin": 1.0, "all methods": {"on_each_member's_sign": {"agree": 2, "disagree": 0}, "on_each_pair's_order": {"agree": 0, "disagree": 0, "too_close_to_tell": 1}}, "HSE06 against r²SCAN": {"on_each_member's_sign": {"agree": 2, "disagree": 0}, "on_each_pair's_order": {"agree": 0, "disagree": 0, "too_close_to_tell": 1}, "mean_difference": 1.0, "mean_absolute_difference_as_percent_of_the_mean_size": 1.7, "mean_absolute_difference_in_changes_between_members_as_percent_of_their_mean_size": null}, "PBEsol against r²SCAN": {"on_each_member's_sign": {"agree": 2, "disagree": 0}, "on_each_pair's_order": {"agree": 0, "disagree": 0, "too_close_to_tell": 1}, "mean_difference": 1.2, "mean_absolute_difference_as_percent_of_the_mean_size": 2.0, "mean_absolute_difference_in_changes_between_members_as_percent_of_their_mean_size": null}}}, {"quantity": "the guest's mean stiffness against being moved alone, as a change in per cent from that of the atom that it replaces", "methods_and_checks": ["Each value is from VASP's force constants in that method, our T-matrix for one defect, and phono3py's Boltzmann equation, with our own sum over the three lowest branches. HSE06 and PBEsol take part of their force constants from r²SCAN, so the three aren't independent. Scattering by free carriers is left out, and for dopants that give them the measured added resistivity is typically four times r²SCAN's. For other impurities r²SCAN's is typically off by a factor of 1.6, either way. Both missed our pass mark of 1.5."], "members": [{"member": "a charge of +1", "r²SCAN": -46.0, "HSE06": -50.0, "PBEsol": -48.0}, {"member": "a charge of −2", "r²SCAN": -28.0, "HSE06": -31.0, "PBEsol": -31.0}], "agreement": {"margin": 2.0, "all methods": {"on_each_member's_sign": {"agree": 2, "disagree": 0}, "on_each_pair's_order": {"agree": 1, "disagree": 0}}, "HSE06 against r²SCAN": {"on_each_member's_sign": {"agree": 2, "disagree": 0}, "on_each_pair's_order": {"agree": 1, "disagree": 0}, "mean_difference": -3.5, "mean_absolute_difference_as_percent_of_the_mean_size": 9.5, "mean_absolute_difference_in_changes_between_members_as_percent_of_their_mean_size": 5.6}, "PBEsol against r²SCAN": {"on_each_member's_sign": {"agree": 2, "disagree": 0}, "on_each_pair's_order": {"agree": 1, "disagree": 0}, "mean_difference": -2.5, "mean_absolute_difference_as_percent_of_the_mean_size": 6.8, "mean_absolute_difference_in_changes_between_members_as_percent_of_their_mean_size": 5.6}}}]}